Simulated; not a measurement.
{"formula": "As2Se3", "space_group": "R-3m", "property": "Seebeck coefficient against doping and temperature", "of": {"carriers": "holes"}, "method": {"name": "Boltzmann equation at a constant relaxation time, on HSE06's bands with spin–orbit coupling, as our own script fitted them to its levels and r²SCAN's", "program": "The DFT code and BoltzTraP2 26.3.1", "known_error": "In our tests on 16 doped crystals with gaps under 1 eV in r²SCAN, it missed 66 measured coefficients by 20 μV/K in the median, and nine in ten by under 70. Our checks add no k-points between the lines that a note describes, so a value can occasionally be off by several times what they show, above all where many bands cross near an edge, as in a supercell."}, "notes": ["Each mass is that of one parabolic band with as many holes and the same conductivity or Seebeck coefficient. Those are of the holes alone, and count the undoped crystal's own among them.", "The values without an axis are for grains of all orientations side by side.", "While one sign of carrier conducts, the coefficient depends on how the relaxation time changes with energy, and not on its length. The second set of values has scattering in proportion to the density of states, which in doped crystals missed measurements by more, nearly always falling short, and sometimes had the wrong sign.", "The highest power factor is sought among the dopings of 10¹⁷ to 10²¹ per cm³ that give the coefficient the carriers' own sign, and leave the Fermi level within 0.5 eV of the gap.", "Doping only moves the Fermi level in the static crystal's bands, which is crude at 10²¹ per cm³. Phonon drag and polarons are left out, and whether the crystal can be so doped or so heated isn't calculated."], "caution": "Some of these results are doubtful; see the notes after them.", "structure": {"cell": {"a": 3.772, "c": 28.113}, "sites": [["As", "6c", 0, 0, 0.3956], ["Se", "3a", 0, 0, 0], ["Se", "6c", 0, 0, 0.2193]], "relaxed_in": "r²SCAN+rVV10", "starting_structure": "a calculated one from the Open Quantum Materials Database"}, "values": {"net_doping_per_cm3": [1e+18, 1e+19, 1e+20, 1e+21], "seebeck_coefficient_microvolt_per_K": {"300 K": [558, 361, 177, 52], "600 K": [650, 456, 263, 99], "900 K": [170, 491, 314, 136]}, "seebeck_coefficient_with_scattering_by_density_of_states_microvolt_per_K": {"300 K": [495, 299, 122, 19], "600 K": [539, 392, 202, 55], "900 K": [-339, 300, 254, 89]}, "seebeck_coefficient_by_axis_microvolt_per_K": {"a": {"300 K": [561, 365, 182, 56], "600 K": [656, 463, 270, 106], "900 K": [101, 495, 323, 145]}, "c": {"300 K": [550, 353, 169, 42], "600 K": [638, 441, 248, 78], "900 K": [428, 482, 292, 109]}}, "conductivity_over_relaxation_time_1e18_per_ohm_m_s": {"300 K": [0.079, 0.78, 7.5, 57], "600 K": [0.067, 0.67, 6.5, 52], "900 K": [0.14, 0.58, 5.6, 48]}, "conductivity_over_relaxation_time_by_axis_1e18_per_ohm_m_s": {"a": {"300 K": [0.078, 0.78, 7.5, 61], "600 K": [0.069, 0.69, 6.7, 57], "900 K": [0.17, 0.63, 6.0, 54]}, "c": {"300 K": [0.08, 0.8, 7.5, 48], "600 K": [0.063, 0.62, 6.0, 42], "900 K": [0.089, 0.5, 4.8, 36]}}, "undoped_seebeck_coefficient_microvolt_per_K": {"600 K": -187, "900 K": -129}, "undoped_seebeck_coefficient_with_scattering_by_density_of_states_microvolt_per_K": {"600 K": -581, "900 K": -378}, "undoped_seebeck_coefficient_by_axis_microvolt_per_K": {"a": {"600 K": -289, "900 K": -192}, "c": {"600 K": 358, "900 K": 201}}, "undoped_conductivity_over_relaxation_time_1e18_per_ohm_m_s": {"600 K": 0.0064, "900 K": 0.14}, "undoped_conductivity_over_relaxation_time_by_axis_1e18_per_ohm_m_s": {"a": {"600 K": 0.0081, "900 K": 0.18}, "c": {"600 K": 0.003, "900 K": 0.069}}, "undoped_carriers_of_each_sign_per_cm3": {"600 K": 3.2e+16, "900 K": 8.8e+17}, "fermi_level_below_the_valence_band_top_eV": {"300 K": [-0.1, -0.04, 0.04, 0.19], "600 K": [-0.26, -0.14, -0.01, 0.17], "900 K": [-0.42, -0.27, -0.09, 0.14]}, "conductivity_mass_in_electron_masses": {"300 K": [0.36, 0.36, 0.38, 0.5], "600 K": [0.42, 0.42, 0.43, 0.54], "900 K": [0.49, 0.49, 0.5, 0.59]}, "seebeck_mass_in_electron_masses": {"300 K": [1.6, 1.6, 1.7, 1.8], "600 K": [1.7, 1.7, 1.8, 1.8], "900 K": [1.8, 1.8, 1.8, 1.8]}, "highest_power_factor_over_relaxation_time_1e10_W_per_m_K2_s": {"300 K": 25, "600 K": 59, "900 K": 90}, "doping_at_that_power_factor_per_cm3": {"300 K": 2e+20, "600 K": 4e+20, "900 K": 7e+20}, "seebeck_coefficient_at_that_power_factor_microvolt_per_K": {"300 K": 134, "600 K": 155, "900 K": 162}, "gap_of_these_bands_eV": 0.74}, "ground_state": {"method": "r²SCAN+rVV10", "program": "dft", "energy_above_hull_meV_per_atom": 36, "magnetic_order": "none"}, "notes_on_the_results": {"notes": ["The bands are r²SCAN's, corrected by a fit to HSE06's own levels at 46 k-points. Near the edges the fit misses a point that is left out of it by about 4 meV, on average.", "The bands have a gap of 0.74 eV, against a gap of 0.51 eV in r²SCAN with spin–orbit coupling. HSE06 was made self-consistent on a thin k-mesh, which can widen a narrow gap by about 0.05 eV.", "Within 0.3 eV of their top, the valence bands have maxima at Γ (one valley) and at a point near k = (0, 0.17, 1.47) (6 valleys, 0.01 eV lower). Here k is in the reciprocal axes of the conventional cell. Valleys with a barrier of under 15 meV between them count as one. Where two bands cross, the interpolation can make the crossing look like a valley.", "The sums count the calculated bands' states within 1.2 eV of the band edges, with BoltzTraP2's limit on the Fermi function's argument (fd._FD_XMAX) set to 60. For the second set, our script finds the mean squared velocity at each energy in bins of 0.005 meV, on up to eight randomly shifted k-meshes.", "BoltzTraP2 interpolated the bands from 918 k-points that symmetry leaves distinct, and misses further points near the edges by about 1 meV. The crystal's lattice planes lie up to 9.4 Å apart, so each k-point near a band edge was put on a line of 12 across the zone, at right angles to those planes. As a check, the sums were repeated with lines of half as many, and with a Fourier series that is smoother from one line to the next, each time with other random shifts. That changes the given tables of Seebeck coefficients and conductivities by 1% or less, with a coefficient's size taken as at least 86 μV/K and at most 500.", "The undoped crystal's own electrons and holes change the coefficient by 10 μV/K or more up to 10¹⁹ per cm³ at 900 K, and the second set's often at heavier doping and lower temperature too. Those values hang on the gap, and on giving electrons and holes the same relaxation time.", "The undoped values hang on the gap, and the coefficient above all on the assumption that electrons and holes have the same relaxation time. At 600 K they hold only for a perfect crystal, since a real one's defects can outnumber so few carriers. At 300 K so few carriers cross the gap that they aren't given.", "The remaining notes are on the crystal's structure and ground state.", "The crystal lies 36 meV per atom above another structure of this formula, a measured one (COD 9011471) in space group P2_1/c.", "At its size, the gap in r²SCAN+rVV10 is typically 20 to 40% too narrow, by our tests, and can be under half the real one."]}, "run_times": {"this_property": ["r²SCAN single point, 2 runs (5 atoms): 6 s (100 k-points) and 7 s (432 k-points) on 4 vCPUs (AMD EPYC).", "r²SCAN single point with band energies, 4 runs (5 atoms, 242 k-points): from 8 s (bands at 51 k-points) to 13 s (bands at 24 k-points) on 4 vCPUs, summing to 40 s.", "r²SCAN+SOC single point with band energies, 4 runs (5 atoms, 169 k-points): from 8 s (bands at 49 k-points) to 15 s (bands at 162 k-points) on 16 vCPUs, summing to 45 s.", "r²SCAN+SOC single point with band energies, 2 runs (5 atoms, 169 k-points, bands at 8 k-points): 9 to 13 s each on 4 vCPUs (AMD EPYC).", "Gaussian-process model of a hybrid's correction to the bands, 3 runs: 2 s each on 4 vCPUs (AMD EPYC), summing to 6 s.", "HSE06+SOC single point with band energies, 2 runs (5 atoms, 49 k-points, light settings): 62 s (bands at 17 k-points) and 67 s (bands at 21 k-points) on 16 vCPUs (AMD EPYC).", "r²SCAN+SOC single point with band energies, 4 runs (5 atoms, 169 k-points, bands at 131 k-points): 11 to 12 s each on 16 vCPUs (Intel Xeon), summing to 47 s.", "BoltzTraP2, band interpolation and Boltzmann transport, 3 runs (5 atoms, 5 bands): from 23 s to 55 s (both of those: 918 irreducible k-points) on 4 vCPUs (AMD EPYC), summing to 2.1 min.", "BoltzTraP2, band interpolation and search for valleys (5 atoms, 5 bands, 400 irreducible k-points): 20 s on 4 vCPUs (AMD EPYC).", "Together these used 74 vCPU-minutes."]}}